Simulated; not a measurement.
{"formula": "CaRh6P4", "space_group": "P-6m2", "property": "optical response and colour of a metal", "method": {"name": "r²SCAN", "program": "dft", "known_error": "In our tests on 21 metals, its reflectance near 633 nm missed the measured one by 4 percentage points in the median, but by 19 to 28 in copper, TiN and AuAl₂, and in an earlier test by 38 in VN."}, "notes": ["The spectrum is that of independent particles, without local fields or spin–orbit coupling. The free electrons' damping isn't calculated, but taken as 0.1 eV. The transitions between bands are smeared by 0.1 eV, and their lifetimes, which would smooth peaks and dips, are left out.", "A reflectance is a flat surface's at normal incidence, and the colour is that of its mirror reflection in daylight. They and ε are means over polarisations. The film is free-standing and has that mean ε, and the sunlight is AM1.5G. The sphere is far smaller than the wavelength, and a value for a range is a mean over photon energy.", "The lowest plasmon is taken as the first energy at which ε₁ rises through zero with an ε₂ under 2, or under 5 if that zero is sharp. The strongest peak of energy loss can lie far higher. Over 8 eV ε₁ often grazes zero, so the plasmon can be many eV wide, and another zero could have counted. Its energy hasn't been tested against measurement."], "structure": {"cell": {"a": 6.984, "c": 3.669}, "sites": [["Ca", "1a", 0, 0, 0], ["Rh", "3j", 0.5337, 0.4663, 0], ["Rh", "3k", 0.1987, 0.8013, 0.5], ["P", "1c", "1/3", "2/3", 0], ["P", "3k", 0.8116, 0.1884, 0.5]], "relaxed_in": "r²SCAN", "starting_structure": "a calculated one from the Open Quantum Materials Database"}, "values": {"unscreened_plasma_energy_of_free_electrons_eV": 2.9, "least_unscreened_plasma_energy_over_polarisations_eV": 2.85, "polarisation_of_plasmon_and_onset": "none, as they are those of the mean ε", "lowest_plasmon_eV": 20.24, "interband_onset_eV": null, "reflectance_percent": {"450 nm": 52, "550 nm": 49, "633 nm": 50, "650 nm": 51}, "permittivity_at_633_nm": {"ε1": 8.0, "ε2": 21}, "interband_ε2": {"0.5 eV": 41, "0.75 eV": 36, "1 eV": 18, "1.25 eV": 17, "1.5 eV": 20, "2 eV": 21, "3 eV": 15, "5 eV": 8.7}, "colour_CIELAB": {"L*": 76, "a*": 1, "b*": -3, "C*": 3}, "sunlight_absorbed_by_an_opaque_piece_percent": 49, "daylight_through_a_10_nm_film_percent": 22, "width_of_hyperbolic_range_eV": 0.0, "absorption_of_a_small_sphere_in_water_um2_per_um3": {"400 to 700 nm": 12, "700 to 1350 nm": 5.3}, "mean_interband_ε2_from_800_to_2500_nm": 26}, "ground_state": {"method": "r²SCAN", "program": "dft", "energy_above_hull_meV_per_atom": 41, "magnetic_order": "none"}, "notes_on_the_results": {"notes": ["The free electrons' plasma energy is 2.90 eV (2.9 across c and 2.8 along c). The mean ε₁ first rises through zero at 1.00 eV, but with an ε₂ of 19 that is too damped to count as a plasmon. The lowest zero that is sharp, or has little loss, is the plasmon at 20.24 eV.", "Up to 8 eV, the mean ε₂ of the transitions between bands has a local peak of 22 at 1.9 eV. It is already over 1 at 0.3 eV, the lowest energy that is looked at, so no onset is given. A clear window, in which it stays under 1 just above the plasmon, is looked for only where the plasmon lies under 5 eV.", "At 633 nm, depending on the polarisation, it reflects 52% across c and 46% along c, a contrast of 6 points.", "The absorption of a small sphere of it in water has no strong, clear peak between 0.5 and 5 eV, but rises to 52 μm² per μm³ by 5 eV. The sphere's plasmon needs ε₁ near −3.5 and a small ε₂.", "From 2.80 eV to 3.65 eV, ε₁ is negative for one polarisation and positive for another, and that is the widest of several such stretches. But to count as hyperbolic it has to be larger in size than ε₂ in both, and no such range is 0.05 eV wide. Within that stretch it comes nearest at 3.08 eV, where ε is −1.4 + 15i across c and 2.3 + 12i along c."]}, "run_times": {"this_property": ["r²SCAN single point with independent-particle optics (11 atoms, 588 k-points, 152 bands, k·p interpolation between the k-points): 2.1 min on 4 vCPUs (AMD EPYC)."]}}